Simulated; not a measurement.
{"formula": "Ti4Ta2Al3N3", "space_group": "C2/c", "property": "Bader charges", "method": {"name": "r²SCAN, with Bader's analysis of the density", "program": "our DFT code", "known_error": "In our tests on over 100 crystals, our DFT code's and VASP's mean charges of an element differed by 0.01 e in the median, and by about 0.3 e at most, in perchlorates, where our DFT code's match a calculation with all the electrons."}, "notes": ["A Bader charge is not an oxidation state: in a salt it's usually smaller, and in an alloy it also counts how the atoms share the space.", "Our own script averages the atoms' charges, and gives any maximum of the density on a bond between two like atoms of a non-metal or metalloid to those atoms.", "Electrons between the atoms, as in an electride, count as an atom's unless the density has a maximum there.", "The values leave out spin–orbit coupling."], "values": {"mean_charges_e": {"Ti": 1.37, "Ta": 0.71, "Al": -0.45, "N": -1.84}, "mean_basin_volumes_Å3": {"Ti": 9.9, "Ta": 16.9, "Al": 18.1, "N": 10.5}}, "structure": {"cell": {"a": 8.954, "b": 5.171, "c": 14.094, "beta": 102.21}, "sites": [["Ti", "8f", 0.1122, 0.0829, 0.0871], ["Ti", "8f", 0.2207, 0.0836, 0.4129], ["Ta", "8f", 0.0535, 0.4163, 0.9099], ["Al", "4e", 0, 0.9231, 0.25], ["Al", "8f", 0.1698, 0.4135, 0.25], ["N", "4c", 0.25, 0.25, 0], ["N", "8f", 0.0846, 0.2464, 0.5]], "relaxed_in": "r²SCAN", "starting_structure": "a calculated one from the Open Quantum Materials Database"}, "ground_state": {"method": "r²SCAN", "program": "our DFT code", "energy_above_hull_meV_per_atom": 75, "magnetic_order": "none"}, "run_times": {"this_property": ["Our DFT code, r²SCAN single point with Bader charges (24 atoms, 300 k-points): 22 s on 16 vCPUs (AMD EPYC)."]}}